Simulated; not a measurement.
{"formula": "MgGaAlTe3Se", "space_group": "P1", "property": "second-order optical susceptibility", "method": {"name": "r²SCAN perturbation theory to third order, for the electrons at low frequency with the ions held, on the structure from r²SCAN+rVV10", "program": "The DFT code, with our own scripts for the figures over directions", "known_error": "In our tests on 17 crystals with gaps over 1.5 eV in r²SCAN, a main entry was typically 15% from the one measured with infrared light and at worst 3 times it, in NaNO₂, and small entries were far rougher."}, "notes": ["The response has local fields but no excitons, and keeps r²SCAN's own gap, which is about 2.0 eV on its k-mesh, though a mesh can miss the band edges.", "d is half of χ⁽²⁾, in Voigt's notation with x along a, y along b and z normal to both. Symmetry, and Kleinman's at low frequency, gives the entries that aren't listed, and all change sign in the inverted crystal.", "A powder's d is Kurtz and Perry's root mean square over orientations, which ignores phase matching. The largest d is a size, without its sign.", "The values leave out spin–orbit coupling.", "The remaining notes are on the crystal's structure and ground state.", "The gap in r²SCAN+rVV10 is typically 20 to 30% too narrow, by our tests.", "With spin–orbit coupling a gap in r²SCAN+rVV10 is usually too narrow, so it needn't be nearer the real one than the gap without."], "structure": {"cell": {"a": 6.045, "b": 6.12, "c": 7.111, "alpha": 115.19, "beta": 113.92, "gamma": 90.94}, "sites": [["Mg", "1a", 0, 0, 0], ["Ga", "1a", 0.4735, 0.4727, 0.9912], ["Al", "1a", 0.2389, 0.712, 0.4775], ["Te", "1a", 0.0914, 0.5681, 0.7147], ["Te", "1a", 0.5966, 0.1132, 0.7126], ["Te", "1a", 0.8517, 0.858, 0.2654], ["Se", "1a", 0.377, 0.3757, 0.2534]], "relaxed_in": "r²SCAN+rVV10", "starting_structure": "a calculated one from the Open Quantum Materials Database"}, "values": {"powder_d_pm_per_V": 37.0, "largest_d_with_pump_and_harmonic_polarised_alike_pm_per_V": 58.9, "light_polarised_for_that_d": "at θ = 55° from z and φ = 144° from x", "d_pm_per_V": {"d14": 41.8, "d13": 8.92, "d31": -8.47, "d32": 7.0, "d22": 6.96, "d11": 6.24, "d16": -5.36, "d23": 4.03, "d12": 2.37, "d33": 0.22}, "refractive_indices_for_light_polarised": {"at θ = 74° from z and φ = −97° from x": 2.555, "at θ = 72° from z and φ = −2° from x": 2.58, "at θ = 24° from z and φ = 133° from x": 2.642}, "miller_ratio_pm_per_V": 0.198}, "ground_state": {"method": "r²SCAN+rVV10", "program": "dft", "energy_above_hull_meV_per_atom": 27, "magnetic_order": "none"}, "notes_on_the_results": {"notes": ["Miller's ratio is the powder's d over the cube of the mean linear susceptibility. The run bounds its own numerical error at 0.04 pm/V in an entry of d."]}, "run_times": {"this_property": ["r²SCAN DFPT Raman tensors and χ⁽²⁾ with their ground state (7 atoms, 4×4×4 k-mesh, 180-point k-mesh for the density and further k-points of its own for the field's response): 11 min on 16 vCPUs (Intel Xeon)."]}}